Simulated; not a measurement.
{"formula": "K2NaUSe4", "space_group": "P2/m", "property": "magnetic ordering temperature, exchange couplings and magnons", "method": {"name": "r²SCAN+rVV10 fit to collinear orders' energies, with a classical Monte Carlo", "program": "The DFT code and UppASD 6.0.2", "known_error": "Our tests had too few crystals with such spins to give its error."}, "notes": ["The couplings are from the energies of collinear orders, with the relaxed crystal held. 16 runs were made, in cells of up to 32 atoms. The k-meshes have 24 to 48 points.", "The Curie–Weiss temperature is much rougher than an ordering temperature, and can have the wrong sign where couplings compete.", "With the same couplings, quantum spins S would have mean-field and Curie–Weiss temperatures (S + 1)/S times as large as these classical ones.", "The remaining notes are on the crystal's structure and ground state.", "A partly filled 5f shell has several states in r²SCAN, and a calculation can end in one that is up to 0.1 eV per atom above the lowest, with another gap and another ranking of the magnetic orders.", "The ground state's moments on uranium are the spins alone, without the orbital moments that spin–orbit coupling brings. The real moments on uranium, and their order, may be quite different, or they may vanish.", "r²SCAN puts the filled 5f levels of uranium too high and the empty ones too low, so the real gap may be much wider than r²SCAN's.", "With spin–orbit coupling a gap in r²SCAN+rVV10 is usually too narrow, so it needn't be nearer the real one than the gap without.", "r²SCAN+rVV10 can choose the wrong magnetic order, or give one to a crystal that really has none."], "caution": "Some of these results are doubtful; see the notes after them.", "values": {"neel_temperature_K": null}, "structure": {"cell": {"a": 7.282, "b": 4.275, "c": 7.813, "beta": 107.68}, "sites": [["K", "1a", 0, 0, 0], ["K", "1e", 0.5, 0.5, 0], ["Na", "1f", 0, 0.5, 0.5], ["U", "1g", 0.5, 0, 0.5], ["Se", "2m", 0.2664, 0, 0.7056], ["Se", "2n", 0.2826, 0.5, 0.2971]], "relaxed_in": "r²SCAN+rVV10", "starting_structure": "a calculated one from the Alexandria database"}, "ground_state": {"method": "r²SCAN+rVV10", "program": "dft", "energy_above_hull_meV_per_atom": 17, "magnetic_order": "antiferromagnetic"}, "notes_on_the_results": {"notes": ["Those differ slightly, which adds to the error of any difference between the runs, and can by itself fail a check.", "Because of the f moments of U, none of the figures below is given as a value.", "They are fitted to E = −Σ J e·e over pairs of unit vectors, so a positive J favours parallel spins. There are 5 couplings, out to 8.5 Å, which take in those of longer bonds. Of the couplings, 2 are too small to tell from none, and taken as none. The fit misses the energies by 0.24 meV per spin, where those energies span 8.2 meV per spin. So large a misfit could hide weak couplings that matter, so the results are rough. The spins are U 1.0 μB, as their shares of the net moment when all are parallel. Spin–orbit coupling is left out, and the functional describes the f moments of U badly, so what follows may be far from the truth.", "The chief couplings in meV, each with the first atom's number of such neighbours and how their spins lie: U–U −3.11 (2 at 4.27 Å, opposed), −0.43 (4 at 8.44 Å, opposed), −0.65 (2 at 8.55 Å, parallel).", "All of one atom's couplings add up to: U +6.62 meV. In such a sum each counts as positive where it favours this order. In the model, parallel spins lie 7.9 meV per spin above this order, with the structure held.", "In the model this order is stable against every small turn, so no spiral, canting or other order lies lower.", "In a classical Monte Carlo (UppASD) it orders at 7.8 K, against 26 K in mean field. In one direction its order has next to no stiffness, since its layers or chains are hardly coupled or since couplings cancel, and a lone layer or chain of such spins never quite orders. So the Monte Carlo's figure is only an estimate: the temperature at which the order spreads across the finite sample that was simulated, or across one of its layers. Whether and where the real crystal orders would depend on its anisotropy and on quantum fluctuations, which are left out. The Curie–Weiss temperature is −36 K for these classical spins.", "Magnons, by UppASD's linear spin-wave theory without anisotropy: their band is 13 meV wide, and long waves travel at 8.1 km/s in the fastest direction. The long waves' speed in the slowest direction couldn't be settled."]}, "run_times": {"this_property": ["r²SCAN+rVV10 single point, 9 runs (spin-polarised): from 18 s (16 atoms, 48 k-points) to 63 s (32 atoms, 24 k-points) on 16 vCPUs (Intel Xeon), summing to 4.5 min.", "r²SCAN+rVV10 single point, 7 runs (spin-polarised): from 40 s (16 atoms, 40 k-points) to 2.8 min (32 atoms, 24 k-points) on 16 vCPUs (Intel Xeon), summing to 10 min.", "UppASD, classical Heisenberg Monte Carlo temperature scan with the model's ground state and spin waves (2 spins and 8 couplings per cell, supercells of some thousands of spins): 30 s on 16 vCPUs (AMD EPYC).", "Together these used 4.0 vCPU-hours."]}}